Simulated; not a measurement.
{"material": "amorphous Hf₃₉Al₃₈Zr₂₃ oxide", "family": "amorphous high-κ oxides", "design": {"base": "Hf", "second": "Zr", "second_percent": 23, "third": "Al", "third_percent": 38, "fourth": null, "fourth_percent": 0, "nitrogen": 0}, "nominal_atomic_percent": {"Al": 13.52, "Hf": 13.88, "O": 64.41, "Zr": 8.19}, "method": "One cell of this glass, which learned potentials quenched from the melt and DFT then relaxed. One cell's values scatter about the glass's. Springs kept the hot anions from pairing. So fast a quench leaves more disorder than a real glass has, and the composition may really crystallise or unmix. VASP then calculated the cells in r²SCAN+rVV10 at one k-point, without spin. A cell counts as relaxed if no force is over 0.15 eV/Å. A learned potential proposes how the ions follow a strain or a field, and directions in which it slides are pinned. That can leave one cell's modulus a fifth too high. The moduli are Voigt's averages, an upper bound. Neighbours are counted within 1.32 times the cation's usual distance to its three nearest anions, and their means are over the cations. The mean bond length averages each kind of bond's median. The formation energy is from the elements' crystals and molecules, whose runs had their own cutoff and k-meshes, with no correction. The electrons' responses are plain r²SCAN's. The spectrum is of independent electrons on a finer mesh, with the empty bands raised by HSE06's shift. Tauc's line is fitted where α is 30,000 to 200,000 per cm, and no gap is given where it ends well below the cells' lowest transitions. The index is at 633 nm, from ε∞ in a finite field, with that spectrum's dispersion.", "check_against_measurements": {"summary": "Against measurements on dense films and bulk glasses of oxides and oxynitrides, this method's mean error, and its root-mean-square error in a change, were: density 1% low and 5% (45 cases); Young's modulus 18% low and 21% (29 cases); index 1% high and 3% (34 cases); dielectric constant κ 3% low and 37% (76 cases); Tauc gap 13% low and 23% (31 cases, and 1 with no value). Over amorphous materials of all sorts, they were 1% high and 2% for 50 bond lengths, and 1% high and 13% for 53 coordination numbers. No formation energy or thermal conductivity was compared.", "properties": {"density": {"bar": "met", "least_change_taken_as_resolved": "12%"}, "Young's modulus": {"bar": "missed, with an error in a change of 21% (23% among films), against a bar of 11% and 64% for predicting no change", "least_change_taken_as_resolved": "26%"}, "refractive index": {"bar": "missed, with an error in a change of 4.1% among films, against a bar of 3.5% and 19% for predicting no change", "least_change_taken_as_resolved": "7%"}, "dielectric constant κ": {"bar": "missed, with an error in a change of 37% (45% among films), against a bar of 15% and 90% for predicting no change", "least_change_taken_as_resolved": "57%"}, "Tauc gap": {"bar": "missed, with an error in a change of 23%, against a bar of 9% and 39% for predicting no change", "least_change_taken_as_resolved": "26%"}, "mean bond length": {"bar": "missed, with an error in a change of 2.7% among films, against a bar of 2% and 22% for predicting no change", "least_change_taken_as_resolved": "4%"}, "mean coordination number": {"bar": "missed, with an error in a change of 13% (15% among films), against a bar of 10% and 69% for predicting no change", "least_change_taken_as_resolved": "17%"}}}, "atoms_in_the_cell": {"Al": 14, "Hf": 14, "O": 65, "Zr": 8}, "density_g_per_cm3": 6.38, "youngs_modulus_gpa": 137.621, "mean_coordination": 5.583, "mean_bond_length_angstrom": 2.007, "formation_energy_ev_per_atom": -3.493, "static_dielectric_constant": 16.218, "refractive_index": 1.973, "tauc_gap_ev": 5.449, "bulk_modulus_gpa": 109.358, "shear_modulus_gpa": 53.331, "electronic_dielectric_constant": 3.789, "hse06_gap_between_levels_at_gamma_ev": 5.48, "failures": [], "structure_from_the_learned_potential": {"cubic_cell_side_angstrom": 10.688, "positions_angstrom": {"Al": [[6.117, 5.921, 9.985], [1.405, 10.317, 2.22], [3.665, 9.628, 3.529], [10.209, 2.499, 8.121], [5.067, 1.741, 4.057], [4.086, 3.559, 6.217], [1.456, 9.491, 7.411], [9.663, 1.712, 1.915], [0.201, 4.048, 3.287], [7.311, 0.421, 3.744], [6.837, 3.233, 5.241], [3.607, 7.04, 8.146], [1.343, 4.947, 9.067], [10.12, 7.962, 6.589]], "Hf": [[4.244, 9.972, 6.395], [3.657, 7.858, 0.911], [0.725, 7.481, 2.972], [8.316, 10.263, 7.266], [6.562, 2.804, 8.643], [4.614, 0.979, 1.016], [6.505, 7.633, 2.952], [8.45, 9.41, 0.976], [9.99, 10.059, 4.351], [0.746, 7.783, 10.139], [10.568, 0.438, 10.086], [9.079, 5.361, 8.312], [5.801, 10.332, 9.207], [1.282, 5.145, 6.184]], "O": [[0.659, 2.289, 9.574], [2.126, 4.474, 10.499], [8.218, 10.331, 5.298], [3.142, 0.269, 2.295], [1.88, 9.159, 3.578], [5.679, 3.537, 3.906], [2.839, 3.103, 7.362], [5.373, 7.103, 8.85], [3.097, 8.648, 7.482], [2.368, 0.158, 6.454], [0.201, 4.188, 7.865], [3.178, 4.818, 5.402], [4.582, 6.62, 6.528], [4.588, 9.77, 0.048], [6.634, 1.53, 4.969], [4.001, 8.503, 4.946], [3.66, 2.315, 5.004], [5.922, 1.083, 2.575], [10.588, 6.879, 1.169], [5.79, 3.382, 6.729], [9.799, 3.468, 1.984], [7.953, 5.94, 9.898], [1.803, 8.922, 0.963], [5.918, 1.477, 10.148], [10.017, 9.19, 10.353], [2.33, 5.761, 7.847], [7.197, 4.276, 1.079], [5.232, 6.347, 0.82], [4.579, 0.068, 4.554], [7.026, 7.421, 4.931], [0.661, 1.096, 1.312], [6.976, 0.911, 7.894], [4.766, 8.664, 2.467], [8.338, 4.036, 5.108], [7.406, 9.539, 2.831], [2.646, 6.836, 2.443], [8.555, 3.362, 8.47], [1.508, 6.662, 4.877], [1.733, 3.484, 2.735], [4.197, 3.036, 1.503], [10.081, 6.142, 6.503], [7.595, 5.779, 3.058], [7.603, 5.724, 6.982], [8.95, 1.005, 3.333], [10.171, 5.671, 3.354], [10.319, 9.395, 2.42], [8.5, 8.248, 7.347], [7.862, 7.502, 1.378], [9.493, 0.799, 8.432], [2.777, 7.298, 9.846], [0.532, 3.661, 5.009], [1.408, 10.384, 8.954], [0.562, 8.044, 8.018], [4.304, 0.579, 8.037], [0.798, 0.723, 3.946], [9.876, 7.97, 4.661], [0.593, 1.784, 6.932], [10.649, 5.976, 9.528], [5.105, 6.091, 3.388], [3.092, 1.536, 10.372], [5.677, 4.339, 9.393], [7.402, 9.516, 9.984], [10.594, 9.734, 6.358], [8.899, 0.768, 0.635], [6.054, 9.355, 7.269]], "Zr": [[8.591, 5.963, 4.886], [2.114, 2.912, 0.899], [5.541, 4.494, 2.101], [1.661, 1.874, 5.272], [2.474, 1.43, 8.412], [8.754, 5.579, 1.394], [3.571, 6.608, 4.524], [6.404, 7.311, 6.956]]}}, "structure_relaxed_by_dft": {"cubic_cell_side_angstrom": 10.654, "positions_angstrom": {"Al": [[6.107, 5.935, 9.948], [1.368, 10.267, 2.218], [3.639, 9.583, 3.514], [10.213, 2.51, 8.042], [5.031, 1.774, 4.081], [4.093, 3.609, 6.342], [1.464, 9.481, 7.346], [9.61, 1.698, 1.87], [0.177, 3.984, 3.309], [7.254, 0.439, 3.723], [6.827, 3.234, 5.241], [3.592, 7.015, 8.108], [1.362, 4.906, 9.083], [10.081, 7.952, 6.551]], "Hf": [[4.227, 9.974, 6.35], [3.647, 7.83, 0.902], [0.742, 7.432, 2.938], [8.247, 10.226, 7.241], [6.544, 2.803, 8.647], [4.585, 0.971, 1.021], [6.473, 7.606, 2.907], [8.431, 9.372, 0.938], [9.888, 9.994, 4.305], [0.758, 7.773, 10.068], [10.527, 0.446, 9.996], [9.06, 5.35, 8.273], [5.76, 10.284, 9.173], [1.238, 5.164, 6.179]], "O": [[0.643, 2.3, 9.526], [1.995, 4.48, 10.617], [8.137, 10.289, 5.273], [3.097, 0.27, 2.295], [1.878, 9.09, 3.554], [5.654, 3.541, 3.913], [3.101, 3.229, 7.713], [5.361, 7.106, 8.812], [3.105, 8.621, 7.433], [2.355, 0.15, 6.369], [0.209, 4.2, 7.846], [3.111, 4.749, 5.42], [4.553, 6.531, 6.515], [4.568, 9.723, 0.061], [6.598, 1.531, 4.982], [4.041, 8.456, 4.928], [3.685, 2.308, 5.159], [5.886, 1.108, 2.582], [10.552, 6.864, 1.138], [5.825, 3.418, 6.74], [9.851, 3.448, 1.905], [7.937, 5.909, 9.875], [1.797, 8.872, 0.96], [5.874, 1.458, 10.134], [9.988, 9.164, 10.288], [2.298, 5.76, 7.84], [7.212, 4.211, 1.113], [5.257, 6.355, 0.834], [4.532, 0.089, 4.505], [6.986, 7.397, 4.898], [0.629, 1.058, 1.276], [6.948, 0.932, 7.892], [4.745, 8.648, 2.446], [8.336, 4.017, 5.056], [7.394, 9.516, 2.816], [2.642, 6.774, 2.427], [8.542, 3.352, 8.418], [1.504, 6.66, 4.859], [1.69, 3.16, 2.937], [4.138, 3.015, 1.555], [10.034, 6.141, 6.476], [7.598, 5.793, 3.023], [7.572, 5.71, 6.941], [8.893, 1.02, 3.299], [10.169, 5.624, 3.319], [10.27, 9.343, 2.376], [8.464, 8.208, 7.312], [7.813, 7.489, 1.324], [9.508, 0.819, 8.292], [2.79, 7.27, 9.799], [0.467, 3.668, 5.041], [1.413, 10.341, 8.914], [0.571, 8.033, 7.955], [4.284, 0.56, 8.015], [0.754, 0.65, 3.892], [9.82, 7.921, 4.627], [0.787, 1.909, 6.901], [10.619, 5.972, 9.481], [5.09, 6.059, 3.373], [3.036, 1.533, 10.383], [5.663, 4.336, 9.432], [7.412, 9.487, 9.876], [10.543, 9.719, 6.298], [8.848, 0.768, 0.584], [6.048, 9.344, 7.229]], "Zr": [[8.56, 5.957, 4.85], [2.06, 2.848, 0.962], [5.531, 4.463, 2.082], [1.669, 1.901, 5.083], [2.487, 1.474, 8.364], [8.748, 5.574, 1.346], [3.567, 6.557, 4.54], [6.381, 7.294, 6.905]]}}, "run_times": ["melt and quench on the learned potential PET-MAD-S 1.6 (with VASP's single points, to correct its pressure), 6 runs (96 to 104 atoms): 6,389 to 7,214 s each on 4 vCPUs (AMD EPYC).", "r²SCAN+rVV10 relaxation in VASP, 6 runs (96 to 104 atoms): 218 to 773 s each on 16 vCPUs (AMD EPYC, Intel Xeon).", "r²SCAN response to a field in VASP, 4 runs (101 to 104 atoms): 828 to 1,906 s each on 16 vCPUs (AMD EPYC, Intel Xeon).", "r²SCAN+rVV10 force constants in VASP, 4 runs (101 to 104 atoms): 491 to 774 s each on 16 vCPUs (AMD EPYC).", "r²SCAN+rVV10 elastic constants in VASP, 6 runs (96 to 104 atoms): 729 to 1,468 s each on 16 vCPUs (AMD EPYC, Intel Xeon).", "HSE06 levels in VASP, 4 runs (101 to 104 atoms): 142 to 262 s each on 16 vCPUs (AMD EPYC, Intel Xeon).", "r²SCAN optical spectrum in VASP, 4 runs (101 to 104 atoms): 439 to 1,063 s each on 16 vCPUs (AMD EPYC, Intel Xeon)."]}